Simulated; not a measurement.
{"what": "Modifying a surface, as before an etch: OH replaced by F, on amorphous HfO₂ with 6.7 OH per nm²", "coverage": "2 exchanges in the cell, which is 1.7 per nm²", "series": "The coverage changes, through 1, 2, 4, 6 and 8 in the cell.", "method": "Plane-wave PAW DFT in our DFT code, with a smooth cutoff centred on 570 eV, a Γ-centred 2×2 mesh, a dipole correction, and Gaussian smearing of 0.02 eV, extrapolated to zero. Slabs and gases were relaxed in r²SCAN+rVV10. RPBE, rev-vdW-DF2 and HSE06 are single points on the r²SCAN+rVV10 structures and lattice, and of those only rev-vdW-DF2 has dispersion. The cell keeps the untreated lattice, so a modified layer can be strained. Energies have no zero-point, thermal or spin–orbit terms, and none is a barrier. Each slab's energy had a search for lower electronic states, spin-polarised ones included (a lighter one in HSE06). Each gas is the lowest of a few shapes, in each functional's own lowest spin, which needn't be the measured ground state.", "starting_surface": "Hf₂₈H₁₄O₆₃, over 119.5 Å². The slab was cut from a glass that the learned potential PET-MAD-S 1.6 quenched from the melt, and that r²SCAN+rVV10 relaxed to zero stress. Its lower part is held, and carries three split water molecules. That potential placed the water, and annealed the slab, and r²SCAN+rVV10 then chose among several forms. This is one patch of 1.2 nm² of one glass, whose sites differ from each other and from other patches'.", "search": "Basin hopping with short anneals, on the learned potentials PET-MAD-XS and PET-MAD-S (1.6), which have no spin, tried 4,999 structures, with the added atoms on the surface, in its bonds and beneath it. The lowest structures with other added elements were also tried here, first on a learned potential. The surface's own atoms could move, but none was added or lost beyond the exchange, which fixes only the net composition. A structure didn't count if a molecule had come off (but for a hydride that hydrogen bonds hold), if two like added atoms had bonded, if one lay among the held atoms, or if it stood over 6 Å above the starting top. DFT calculated 16 of them and relaxed 14, with PET-MAD-S choosing the optimiser's steps. The lowest in this cell needn't be the real surface's form, nor one that it can reach.", "known_errors": "This surface's values haven't been checked against measurements. On elemental metals, r²SCAN+rVV10 overbound 14 measured adatoms by a mean 12% of their bonds (0.41 eV), and RPBE erred by 5%. Against nine measured enthalpies of reactions among main-group gases, the bare electronic energies were off by a mean 2% (0.16 eV) in r²SCAN+rVV10, 8% in RPBE, 5% in rev-vdW-DF2 and 2% in HSE06. Against four of tungsten's fluorides, which also lack spin–orbit coupling, r²SCAN+rVV10 overbound by a mean 7% (0.9 eV). Removal energies haven't been checked against measurements, and aren't etch rates. They can jump by several eV between coverages, with how well the hole heals. Of about 1,600 whose remaining atoms another calculation also reached, a fifth were over 10% lower with the rest in its lowest known form. RPBE's removal energies can be far below the others'. In one test each on Si, TiN and HfO₂, relaxing the slabs in RPBE at its own volume raised them by 1, 5 and 19% (up to 0.65 eV), which closed under a fifth of that difference. A second search, twice as hard and from another seed, ended over 0.05 eV a cell above or below the first in 3 of 78 plain overlayers, and in 33 of 76 rebuilt layers. Those 33 differed by a median 3% of the mean reaction energy (0.04 eV), and four by over 10%. On the same structures and one k-point, VASP differed from our DFT code by a mean 0.7% in both 173 reaction energies (0.01 eV) and 100 removal energies (0.03 eV).", "lowest_structure_in_r²SCAN+rVV10": "The added atoms lie on the surface, and break none of its back bonds.", "reaction_energies_eV (negative is downhill)": [{"reaction": "OH(surface) + HF(g) → F(surface) + H₂O(g)", "mean_from_the_starting_surface": {"r²SCAN+rVV10": -0.62, "RPBE": -0.69, "rev-vdW-DF2": -0.59, "HSE06": -0.65}, "methods_on_its_sign": "they agree", "mean_from_1_to_2_in_the_cell": {"r²SCAN+rVV10": -0.49, "RPBE": -0.59, "rev-vdW-DF2": -0.47, "HSE06": -0.54}}, {"reaction": "OH(surface) + 1/2 F₂(g) → F(surface) + 1/2 O₂(g) + 1/2 H₂(g)", "mean_from_the_starting_surface": {"r²SCAN+rVV10": -0.95, "RPBE": -1.03, "rev-vdW-DF2": -0.88, "HSE06": -0.94}, "methods_on_its_sign": "they agree"}], "the_modified_layer": {"about": "All in r²SCAN+rVV10, as means over each group. For the surface's own atoms, two numbers are the values before and after the modification. Bonds are judged by distance. A back bond joins two of the starting surface's atoms, other than H and terminal groups, and counts as broken once it's 25% longer or another atom has gone into it. ICOHP (more negative for a stronger covalent bond, and not a bond energy) and the bond order ICOBI come from our DFT code's own, still provisional projection, and compare only between bonds of the same elements. Bader's charges are left out where their basins are in doubt. Löwdin's depend on the projection, and show only trends.", "added_atoms": [{"atoms": "2 F, bonded to 1 Hf", "height_over_those_Å": 1.69, "Bader_charge_e": -0.75, "Löwdin_charge_e": -0.49, "F–Hf": {"length_Å": 1.952, "ICOHP_eV": -6.47, "ICOBI": 0.74}}], "lowest_and_highest_added_atom_over_the_starting_top_Å": [-2.04, -0.4], "mean_distance_to_the_nearest_like_added_atom_Å": {"F": 3.57}, "the_surface's_atoms": [{"atoms": "2 Hf, bonded to 1 F of the added atoms", "rise_Å": 0.0, "Bader_charge_e": [2.72, 2.75], "change_of_Löwdin_charge_e": 0.06, "back_bonds_an_atom": {"before": 5.5, "kept": 5.5}, "kept_back_bonds": {"to": "O", "length_Å": [2.162, 2.157], "ICOHP_eV": [-4.28, -4.31], "ICOBI": [0.523, 0.528]}}], "broken_back_bonds_in_the_cell": 0}, "levels_eV": {"about": "The edges are the highest filled and lowest empty levels on the mesh, from the vacuum over the top face. The whole slab's are often states of its untreated back. They are a thin slab's, which may be surface states, and aren't the bulk's ionisation energy or electron affinity.", "edges": {"r²SCAN+rVV10": {"before": {"whole_slab": [-5.67, -1.39]}, "after": {"whole_slab": [-6.14, -1.85]}}, "HSE06": {"before": {"whole_slab": [-6.37, -1.06]}, "after": {"whole_slab": [-6.85, -1.47]}}}, "rise_of_the_vacuum_level_over_the_held_atoms'_potential": {"r²SCAN+rVV10": 0.46, "RPBE": 0.44, "rev-vdW-DF2": 0.45, "HSE06": 0.48}}, "other_structures": {"others_that_r²SCAN+rVV10_relaxed_to_within_0.01_to_0.2_eV_a_cell": 5, "some_with_other_sites_or_bonds (which needn't be the next lowest)": [{"r²SCAN+rVV10_energy_above_this_one_eV_a_cell": 0.04, "added_atoms": "1 F bonded to 1 Hf; 1 F bonded to 2 Hf. Broken bonds of the surface's own: 2. New ones: 2."}]}, "structure": {"about": "Relaxed in r²SCAN+rVV10, in Cartesian Å, and without its 65 deepest atoms.", "cell": [[11.045, 0.0, 0.0], [-0.301, 10.819, 0.0], [0.0, 0.0, 32.0]], "added": ["F 4.72 5.20 14.59", "F 6.79 7.60 12.96"], "others": ["H 5.45 2.93 14.45", "H 3.16 6.91 13.99", "H 1.68 4.12 13.65", "O 5.07 2.80 13.58", "H 2.52 10.74 13.46", "O 2.35 3.57 13.23", "O 3.01 6.47 13.15", "H 6.14 9.85 13.09", "Hf 4.18 4.65 12.80", "O 6.25 10.73 12.72", "O 3.12 10.68 12.71", "Hf 4.92 1.33 12.08", "O 5.86 5.35 11.87", "O 0.99 8.62 11.86", "O 0.75 5.05 11.82", "O 9.47 6.84 11.61", "O 9.63 10.52 11.39", "Hf 1.94 6.80 11.37", "Hf 7.44 6.68 11.37", "O 3.90 2.86 11.27", "Hf 1.86 3.33 11.15", "Hf 7.91 0.13 11.14", "O 6.56 1.86 11.07", "O 1.58 1.22 11.06", "O 3.19 5.19 11.00", "H 5.78 4.90 10.95", "O 7.94 8.76 10.83", "O 8.28 4.71 10.81", "Hf 2.25 10.08 10.76", "Hf 10.16 8.60 10.75", "Hf 10.23 5.15 10.58", "O 4.44 0.13 10.53", "O 8.86 1.73 10.26", "O 3.02 8.11 10.24", "O -0.07 3.15 10.23", "Hf 10.79 1.06 9.99"]}, "beyond_DFT": {"method": "The RPA is exact exchange and the random-phase approximation's correlation on PBEsol's orbitals, in our DFT code, as single points without spin on the r²SCAN+rVV10 structures, and rSE adds renormalised single excitations. The slabs have one shifted k-point, or 2×2 where that needed a large correction, and 10 Å or more of vacuum, and the response a cutoff of 200 eV, with our DFT code's own corrections for the mesh and that cutoff. A 2×2 mesh moved three such energies by at most 2%, and six with large corrections by 1 to 22% (about 0.02 eV at most). 400 eV moved three on Si(100) by about 1%. These values haven't been checked against measurements.", "k_mesh": "1×1", "reaction": "OH(surface) + HF(g) → F(surface) + H₂O(g)", "mean_from_the_starting_surface_eV": {"RPA": -0.6, "RPA+rSE": -0.65}, "doubts": ["rSE may overbind on a metal with an empty d shell: against 13 measured adsorptions on TiO₂ it did so by a mean 29% (0.23 eV), where the plain RPA erred by 8%."]}, "run_times": ["r²SCAN+rVV10 relaxation of the starting surface in our DFT code, with other functionals' single points (105 atoms): 673 s on 16 vCPUs (AMD EPYC).", "r²SCAN+rVV10 relaxations of a gas in our DFT code, with other functionals' single points, 5 runs (2 to 3 atoms): 29 to 1,851 s each on 8 vCPUs (AMD EPYC).", "r²SCAN+rVV10 relaxations with the treatment undone, in our DFT code (105 atoms): 708 s on 16 vCPUs (AMD EPYC).", "HSE06 single points in our DFT code, from r²SCAN+rVV10's states (105 atoms): 58 s on one H200.", "basin hopping on the learned potentials PET-MAD-XS and PET-MAD-S (1.6), 2 runs (103 atoms): 1,533 to 1,837 s each on 16 vCPUs (AMD EPYC).", "r²SCAN+rVV10 relaxations of a coverage's candidates in our DFT code, with other functionals' single points (103 atoms): 4,582 s on 16 vCPUs (AMD EPYC).", "relaxations with a learned potential, and not DFT (103 atoms): 3 s on one shared H100.", "a look for atoms to remove, on the learned potential PET-MAD-S (1.6): 2 s on 16 vCPUs (Intel Xeon).", "HSE06 single points in our DFT code, from r²SCAN+rVV10's states (103 atoms): 63 s on one H100.", "the RPA on PBEsol's orbitals, in our DFT code, 2 runs (3 to 103 atoms): 14 to 74 s each on one H100.", "the RPA on PBEsol's orbitals, in our DFT code, 2 runs (2 to 105 atoms): 10 to 66 s each on one H200."]}